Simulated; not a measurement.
{"formula": "InSbS3", "space_group": "Pnma", "property": "point defect", "of": {"defect": "Te on Sb's site"}, "method": {"name": "r²SCAN+rVV10 supercell at one k-point, searched from several starting structures in PBEsol, corrected for its size, and set against HSE06's band edges, with the energies of the states that are stable or nearly so from a larger supercell of 120 atoms", "program": "VASP 6.6.1, with our DFT code for the band edges and the permittivity, and pydefect 0.10.1 for the correction", "known_error": "Twenty donors' levels were 0.15 eV from measured ones on average, but the seven deeper than 0.1 eV were 0.4 off and the worst 1.4; formation energies were 0.5 eV off for Schottky and Frenkel pairs, nearly all in halides, and a like calculation of neutral oxygen vacancies was 0.8 eV off; those tests had no larger supercell."}, "notes": ["Charges from +1 to −1 were calculated, in a supercell of 60 atoms whose images lie 10.1 Å apart. There, at one mean-value k-point, away from Γ, VASP relaxed 13 defect structures with PBEsol, and then, with r²SCAN+rVV10, the best at each charge that the defect held. A relaxation stops, often at its first step in the second functional, once it is predicted to gain under 4 meV more in the first or 8 meV in the second, and that gain is counted. One that runs out of steps may have up to 50 meV left. The size correction (after Kumagai and Oba) uses a static permittivity of 16 to 37 by axis.", "The remaining notes are on the crystal's structure and ground state.", "The gap in r²SCAN+rVV10 is typically 20 to 30% too narrow, by our tests."], "caution": "Some of these results are doubtful; see the notes after them.", "values": {"host_band_gap_eV": 2.14, "stable_charges": [1, 0, -1], "transition_levels": [{"charges": "+1/0", "above_valence_band_eV": 1.42, "below_conduction_band_eV": 0.71}, {"charges": "0/-1", "above_valence_band_eV": 1.45, "below_conduction_band_eV": 0.68}], "formation_energy_with_fermi_level_at_valence_band_top_eV": {"+1": -0.68, "0": 0.74, "-1": 2.2}, "formation_energy_with_fermi_level_in_mid_gap_eV": 0.39, "growth_for_these_energies": {"favours_the_defect": "most", "chemical_potentials_from_elements_at_0_K_eV": {"Te": 0.0, "Sb": -0.85}, "in_equilibrium_with": ["elemental S", "elemental Te", "solid In₂S₃ from the Materials Project"]}, "unpaired_electrons": {"+1": 0, "0": 1, "-1": 0}, "capture_of_a_carrier": {"charge_before": 0, "captures": "hole", "zero_phonon_line_eV": 1.42, "relaxation_energy_eV": 0.74, "mean_phonon_energy_meV": 17, "huang_rhys_factor": 42.9, "classical_barrier_to_nonradiative_capture_eV": 0.15, "emission_peak_if_radiative_eV": 0.68, "emission_width_at_300_K_eV": 0.47}}, "structure": {"cell": {"a": 9.325, "b": 3.824, "c": 13.277}, "sites": [["In", "4c", 0.1526, 0.25, 0.0438], ["Sb", "4c", 0.0268, 0.25, 0.6505], ["S", "4c", 0.001, 0.25, 0.8833], ["S", "4c", 0.1587, 0.25, 0.484], ["S", "4c", 0.3094, 0.25, 0.2082]], "relaxed_in": "r²SCAN+rVV10", "starting_structure": "a calculated one from the Materials Project"}, "ground_state": {"method": "r²SCAN+rVV10", "program": "our DFT code", "energy_above_hull_meV_per_atom": 0, "magnetic_order": "none"}, "notes_on_the_results": {"notes": ["Aligned by the mean electrostatic potential, HSE06's valence-band top lies 0.30 eV below r²SCAN+rVV10's, and its conduction-band bottom 0.21 eV above r²SCAN+rVV10's, whose gap is 1.62 eV with the supercell's settings. These values leave out spin–orbit coupling, which narrows the ground state's gap by 0.03 eV. Unless it is said below, a deep level stays put while those edges move, so its depth changes by that edge's shift.", "With r²SCAN+rVV10, VASP also relaxed the states that are stable or nearly so in a larger supercell, of 120 atoms whose images lie 14.8 Å apart, and corrected them likewise. That changed their energies by −0.01 eV at +1, −0.03 eV at 0, 0.00 eV at 0 with the electron trapped, 0.00 eV at 0 with the electron trapped in another way and −0.01 eV at −1. The results include those changes, while the structures, the relaxation that follows a capture and any other state's energy are the first cell's. Counting from the valence-band top, the first cell alone gave (+1/−1) at 1.44 eV.", "At a charge of +1, it has 3 S at 2.48 Å, where Sb had 3 S at 2.53 to 2.56 Å. At a charge of 0, with one unpaired electron and 79% of the atoms' spin on one Te and one S, it has 3 S at 2.42 to 2.89 Å, where Sb had 3 S at 2.53 to 2.56 Å (of which 1 S is now 3.00 Å away), and lies 0.3 Å off the site. At a charge of −1, it has 3 S at 2.46 to 2.86 Å, where Sb had 3 S at 2.53 to 2.56 Å (of which 1 S is now 3.46 Å away), and one S atom has moved 0.9 Å away from the defect's site.", "At a charge of 0 the defect can capture a hole from the valence-band top, which frees 1.42 eV. The atoms then move, by 6.1 amu^½ Å in mass-weighted distance, and give 0.74 eV to phonons, so the emission peaks at 0.68 eV. Of that relaxation, 0.11 eV is the correction for the cell's size, mostly for the ions' polarisation beyond it. The motion and its forces are only those within the cell. By the forces that set off that motion, the phonons' mean energy is 17 meV, and so the Huang–Rhys factor is 43. That makes the band 0.27 eV wide at half its height in the cold, and 0.47 eV at 300 K. The two states' parabolas cross 0.15 eV up, which is the classical barrier to capture without light. Any error in HSE06's gap passes into these energies. Stiff modes rule the phonons' mean energy, so the Huang–Rhys factor is a lower bound. In our tests in GaN, this method's emission peaks were 0.15 to 0.9 eV too low.", "With the Fermi level less than 0.68 eV above the valence-band top its energy is below zero, so it would form until it had pushed the Fermi level back.", "The charge 0 is stable by only 0.01 eV, which is within this method's error, so it may not be stable at all. Only the nearest neighbours are listed, so longer bonds may be left out.", "The remaining notes are on the crystal's structure and ground state.", "Learned potentials relaxed some other structures of this formula and put them higher, and DFT didn't calculate them, so one may still be lower."]}, "run_times": {"this_property": ["Our DFT code, r²SCAN single point, 2 runs (20 atoms): 11 s (20 k-points) and 27 s (84 k-points) on 4 vCPUs (AMD EPYC).", "Our DFT code, r²SCAN single point with band energies, 2 runs (20 atoms, 20 k-points): 8 s (bands at 24 k-points) and 14 s (bands at 67 k-points) on 16 vCPUs (AMD EPYC).", "Our DFT code, r²SCAN single point with band energies (20 atoms, 48 k-points, bands at 4 k-points): 20 s on 4 vCPUs (AMD EPYC).", "Our DFT code, HSE06 single point with band energies (20 atoms, 24 k-points, bands at 7 k-points): 4.7 min on 16 vCPUs (AMD EPYC).", "Our DFT code, r²SCAN DFPT Γ-point phonons, permittivity and Born charges with their ground state (20 atoms, 36 k-points, further k-points of its own for the field's response): 95 s on 16 vCPUs (AMD EPYC).", "pydefect, finite-size charge corrections, 23 runs: 2 to 3 s each on 4 vCPUs (AMD EPYC), summing to 63 s.", "Its runs, timed or not, include those on the perfect crystal, and any on an element, but not those behind its hull of competing phases."]}}